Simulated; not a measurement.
{"material": "amorphous La₃₁Ge₂₇Ti₂₇Ta₁₅ oxide", "nominal_atomic_percent": {"Ge": 9.25, "La": 10.62, "O": 65.75, "Ta": 5.14, "Ti": 9.25}, "how_its_cells_were_made": "The learned potential PET-MAD-S 1.6 cooled 6 melts of about 99 atoms (starting temperature 3500 to 4200 K) at 77 to 91 K/ps, with its pressure corrected to DFT's, to 45% of their starting temperature, and then to 300 K in a few ps. VASP, in r²SCAN+rVV10 without spin, then relaxed each glass's atoms and volume at 0 K. Springs kept the hot anions from pairing. So fast a quench leaves more disorder than a real glass has, and the composition may really crystallise or unmix.", "cell": "Number 6 of 6. One cell's values scatter about the glass's.", "atoms_in_the_cell": {"Ge": 9, "La": 10, "O": 66, "Ta": 6, "Ti": 9}, "structure": {"method": "A learned potential's quench, last relaxed in r²SCAN+rVV10 by our DFT code.", "cubic_cell_side_angstrom": 11.086, "positions_angstrom": {"Ge": [[9.66, 0.77, 4.18], [0.35, 4.33, 4.33], [6.77, 3.31, 7.91], [4.75, 0.7, 4.28], [6.48, 8.14, 0.23], [8.95, 7.95, 6.7], [0.46, 0.99, 1.71], [9.74, 3.72, 0.82], [4.19, 9.06, 5.62]], "La": [[1.56, 5.0, 7.59], [8.15, 5.34, 4.06], [0.84, 1.47, 9.53], [1.66, 0.96, 5.9], [7.71, 9.26, 3.7], [6.27, 4.36, 10.98], [2.43, 6.28, 3.14], [5.89, 8.98, 8.16], [1.11, 8.73, 7.91], [9.17, 6.24, 9.47]], "O": [[8.87, 0.32, 10.28], [8.93, 3.51, 2.41], [2.84, 1.46, 7.93], [9.92, 10.11, 4.17], [2.21, 9.09, 9.93], [8.42, 7.44, 5.13], [5.5, 0.17, 0.5], [6.25, 8.48, 1.93], [10.01, 7.97, 0.36], [3.56, 0.85, 2.96], [7.21, 1.84, 0.83], [0.77, 2.89, 7.04], [1.37, 2.95, 3.9], [9.74, 1.69, 8.37], [3.52, 8.52, 7.14], [5.81, 2.09, 3.94], [1.33, 5.42, 5.27], [4.94, 8.23, 10.42], [1.98, 1.89, 1.45], [7.17, 6.6, 10.98], [6.88, 4.84, 8.67], [3.69, 4.93, 6.54], [9.96, 9.35, 9.24], [10.61, 5.3, 0.52], [0.17, 10.88, 0.43], [10.03, 4.53, 7.96], [4.28, 3.44, 9.85], [5.51, 10.35, 3.47], [3.17, 1.27, 10.47], [10.75, 2.36, 0.45], [6.64, 2.22, 9.38], [8.8, 10.04, 1.69], [7.95, 2.9, 6.72], [3.61, 2.16, 4.98], [3.98, 7.35, 1.73], [0.6, 6.36, 9.35], [9.91, 3.96, 5.13], [4.31, 2.59, 1.39], [1.32, 9.63, 5.56], [8.55, 4.1, 10.71], [7.28, 9.47, 10.49], [5.17, 0.12, 9.08], [5.24, 2.73, 7.18], [6.26, 4.74, 5.27], [1.15, 10.92, 3.03], [3.57, 8.4, 4.09], [6.54, 4.13, 2.39], [3.04, 6.3, 10.09], [3.81, 4.32, 3.73], [7.45, 10.92, 8.32], [7.8, 7.61, 7.98], [0.02, 5.29, 2.93], [0.37, 10.97, 7.87], [10.39, 1.58, 2.85], [5.92, 8.84, 5.77], [10.24, 1.3, 5.71], [1.51, 7.07, 0.91], [2.54, 4.59, 1.22], [9.08, 9.74, 6.65], [7.99, 0.97, 3.79], [3.99, 10.85, 5.61], [8.84, 6.97, 2.54], [0.45, 7.9, 3.1], [10.47, 7.28, 7.19], [3.41, 9.81, 1.29], [1.59, 3.81, 9.96]], "Ta": [[7.24, 2.42, 2.55], [3.07, 7.92, 11.03], [4.68, 3.86, 5.49], [9.39, 10.8, 8.22], [6.94, 0.47, 10.22], [9.88, 3.0, 6.97]], "Ti": [[0.57, 9.5, 3.94], [4.32, 1.72, 8.81], [9.64, 9.83, 0.21], [3.02, 3.23, 0.1], [3.88, 0.64, 1.0], [4.48, 8.98, 2.5], [1.33, 5.57, 10.8], [10.45, 6.94, 1.83], [3.05, 2.73, 3.06]]}}, "density": {"method": "The volume that VASP's r²SCAN+rVV10 gave after the learned potential's quench.", "known_error": "It was 4% from the measured density (root mean square) in 45 oxide glasses and dense films.", "g_per_cm3": 5.63}, "thermal_conductivity": {"method": "Calculated by the harmonic theory of Allen and Feldman, in r²SCAN+rVV10 without spin, by our plane-wave PAW DFT code. That relaxed the cell's atoms again at its volume, to 0.003 eV/Å, and found its force constants by perturbation theory, at 500 eV and Γ. They were interpolated to 4×4×4 wavevectors, with the long-ranged forces of the Born charges. A mode's diffusivity sums its couplings to the others by the heat flux, and we gave that sum's delta function a Gaussian's standard deviation of 1.1 meV, which is four spacings of the lower half of the modes. The modes have Bose–Einstein statistics, and the structure is frozen at every temperature. Anharmonicity, the long free paths of sound waves, any electrons' heat and a film's interfaces are left out.", "known_error": "It usually reads low, and it failed its check on films. For about 55 bulk oxide glasses at room temperature, it gave a median 0.8 of the measured value, and 0.65 to 1.1 for eight in ten. About a quarter of those were measured as diffusivities, which we multiplied by our own heat capacities. For 19 oxide and nitride films the median was 0.8 too, but that range was 0.5 to 1.6, and it predicted the changes between one laboratory's films no better than assuming none. In–Zn and In–Ga–Zn oxides read 0.45 to 0.75, and no oxide of Hf or Zr could be checked. Other temperatures are nearly unchecked, and the cold values can be much lower still, as Si₃N₄'s was at 100 K.", "at_300_k_w_per_m_k": 0.693, "along_x_y_and_z_at_300_k_w_per_m_k": [0.73, 0.668, 0.681], "by_temperature_w_per_m_k": {"100 K": 0.363, "150 K": 0.491, "200 K": 0.582, "250 K": 0.647, "300 K": 0.693, "400 K": 0.753, "500 K": 0.787, "600 K": 0.808}}, "dielectric_response": {"method": "Perturbation theory in r²SCAN+rVV10 by our DFT code, on a shifted 2×2×2 mesh, with the ions' part from the harmonic modes at Γ. One soft mode can dominate that part in a cell.", "known_error": "These weren't themselves checked against measurements. In 356 oxide cells both constants were a median 2% above those of a method in VASP, whose static constant erred by about 25% against measured oxides. That one was 1.6 to 1.8 times too high for five of nine films with much La or Zr, and only 0.4 to 0.6 of the four highest measured constants, those of Nb₂O₅, SrTa₂O₆, LaLuO₃ and a bismuth borate.", "electronic_dielectric_constant": 4.1, "static_dielectric_constant": 18.0, "mean_born_charges_e": {"Ge": 3.58, "La": 4.38, "O": -2.27, "Ta": 5.6, "Ti": 4.45}}, "run_times": ["r²SCAN+rVV10 relaxation, perturbation theory with a field and Allen–Feldman sums in our DFT code (100 atoms): 708 s on 16 vCPUs (AMD EPYC)."]}